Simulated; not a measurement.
{"formula": "MoBr3", "space_group": "Pmmn", "property": "relaxed structure and ground state", "method": {"name": "PBEsol", "program": "dft", "in_general": "The crystal is relaxed with density functional theory in a plane-wave PAW code, using PBEsol, a GGA functional, with spin. DFT starts from a learned potential's guess (PET-MAD or PET-OMat) where that lies near the starting structure, and from the starting structure too where the guess goes far. A few collinear magnetic orders are tried wherever a moment survives, and the relaxation keeps the starting symmetry unless such an order lowers it. All this is at 0 K, for perfectly ordered crystals, without zero-point energy, spin–orbit coupling, a Hubbard U or long-range dispersion forces."}, "values": {"volume_Å3_per_atom": 29.8, "density_g_per_cm3": 4.68, "formation_energy_eV_per_atom": -0.55, "band_gap_eV": 1.13, "least_direct_gap_eV": 1.17, "magnetic_order": "antiferromagnetic", "net_spin_moment_μB_per_formula_unit": 0.0, "largest_atomic_spin_moment_μB": 1.45}, "structure": {"origin_choice": 2, "cell": {"a": 5.991, "b": 11.716, "c": 6.793}, "sites": [["Mo", "4f", 0.0265, 0.25, 0.2437], ["Br", "2a", 0.25, 0.25, 0.925], ["Br", "2b", 0.25, 0.75, 0.4636], ["Br", "4e", 0.25, 0.0898, 0.4028], ["Br", "4e", 0.25, 0.6031, 0.9024]], "relaxed_in": "PBEsol", "starting_structure": "a measured one from the Crystallography Open Database", "before_relaxation": {"space_group": "Pmmn", "origin_choice": 2, "cell": {"a": 6.077, "b": 11.442, "c": 6.605}, "sites": [["Mo", "4f", 0.0135, 0.25, 0.2461], ["Br", "2a", 0.25, 0.25, 0.9273], ["Br", "2b", 0.25, 0.75, 0.4427], ["Br", "4e", 0.25, 0.0896, 0.4069], ["Br", "4e", 0.25, 0.5955, 0.9082]]}}, "measured": ["Measured at 298 K: a = 6.077 Å, b = 11.442 Å and c = 6.605 Å (Merlino et al., Chemistry of Materials, 2004; COD 4000455). The relaxed volume is 3.8% larger. In the measured cell, the relaxed fractional coordinates put every atom within 0.14 Å of its measured place. One Mo atom's nearest Mo in the measured crystal lies at 2.87 Å, and in the relaxed one those two lie 2.68 Å apart. Either the calculation or the measurement may be at fault, since published coordinates are often much less sure than the cell."], "notes_on_the_results": {"notes": ["Relaxed MoBr₃: space group Pmmn, 16 atoms in the primitive cell, 29.80 Å³ per atom, 4.68 g/cm³", "Neighbours: Mo has 6 Br (3 at 2.55 and 3 at 2.59 Å) and 1 Mo at 2.68 Å [MoBr₆ octahedron, angles 83 to 95°]. Br1 has 2 Mo at 2.55 Å (63° apart). Br2 has 2 Mo at 2.59 Å (80° apart). Br3 has 2 Mo at 2.55 Å (63° apart). Br4 has 2 Mo at 2.59 Å (80° apart).", "The strongest bonds, judged by their lengths, form chains, and the shortest contact between those is Br–Br at 3.89 Å.", "DFT ends in this structure both from the starting structure and from a learned potential's guess.", "Formation energy: −0.550 eV per atom, from bcc Mo (space group Im-3m) and solid Br₂ (space group Cmce).", "Magnetism: antiferromagnetic, with no net moment. Spins are opposed in all of the Mo–Mo pairs at 2.68 Å and in all at 3.31 Å. The spins form alternating (110) layers, 2.4 to 2.9 Å apart. The moments within atomic spheres, whose radii are about 0.4 of each atom's shortest bond and so grow with it, are Mo ±1.45 μB.", "This is the lowest state found from 28 collinear starts. On one structure close to the final one, rougher runs with fewer k-points give the states these energies in meV per Mo, by the share of Mo–Mo pairs that are opposed: this order (all at 2.68 Å, all at 3.31 Å, all at 6.74 Å, none at 6.79 Å and all at 6.82 Å), −79; all at 2.68 Å, all at 3.31 Å, half at 6.74 Å, none at 6.79 Å and half at 6.82 Å, −78; all at 2.68 Å, all at 3.31 Å, all at 6.74 Å, all at 6.79 Å and none at 6.82 Å, −78; all at 2.68 Å, all at 3.31 Å, none at 6.74 Å, none at 6.79 Å and none at 6.82 Å, −78; parallel, 0. With each relaxed and with the full k-points, this state lies 59 meV per Mo below the state without moments. The list leaves out further states, from −62 up.", "Band gap (PBEsol): 1.13 eV, indirect, from Γ to the zone-boundary point k = (0.5, 0.5, 0.5). The least direct gap is 1.17 eV, at Γ. Here k is in the reciprocal axes of the conventional cell."]}, "run_times": {"this_calculation": ["PBEsol single point, 34 runs: from 6 s (16 atoms, 36 k-points, light settings) to 32 s (16 atoms, 36 k-points, spin-polarised, light settings) on 4 vCPUs (AMD EPYC), summing to 9.1 min.", "PBEsol single point, 24 runs (spin-polarised): from 6 s (32 atoms, 16 k-points, light settings) to 22 s (16 atoms, 128 k-points) on 16 vCPUs, summing to 4.2 min.", "PBEsol relaxation, 2 runs (16 atoms, 48 k-points): 10 s (2 steps) and 27 s (8 steps) on 4 vCPUs (AMD EPYC).", "PBEsol relaxation, 16 runs (16 atoms): from 7 s (80 k-points, 2 steps) to 60 s (90 k-points, spin-polarised, 2 steps) on 16 vCPUs, summing to 5.3 min.", "PBEsol single point with band energies, 3 runs (16 atoms, 90 k-points, spin-polarised): from 11 s (bands at 8 k-points) to 29 s (bands at 58 k-points) on 16 vCPUs, summing to 63 s.", "Together these used 3.4 vCPU-hours."]}}